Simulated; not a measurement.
{"formula": "Sc5VN6", "space_group": "C2/m", "property": "altermagnetism and spin splitting", "method": {"name": "r²SCAN", "program": "dft", "known_error": "Its classing of a given order agreed with a second analysis for all 137 antiferromagnets in our tests, so it is as sure as the calculated order and structure."}, "notes": ["In the calculated order, spins are opposed in all of the V–V pairs at 5.42 Å and in none at 5.45 Å. The real crystal's pattern can be another.", "The remaining notes are on the crystal's structure and ground state.", "r²SCAN can give a metal moments that are too large, or that the real one lacks, and can choose the wrong order."], "structure": {"cell": {"a": 5.45, "b": 9.379, "c": 5.448, "beta": 109.95}, "sites": [["Sc", "2a", 0, 0, 0], ["Sc", "4g", 0, 0.3351, 0], ["Sc", "4h", 0, 0.1659, 0.5], ["V", "2d", 0, 0.5, 0.5], ["N", "4i", 0.2526, 0, 0.7501], ["N", "8j", 0.2425, 0.338, 0.743]], "relaxed_in": "r²SCAN", "starting_structure": "a calculated one from the Alexandria database"}, "values": {"is_altermagnet": false, "largest_spin_moment_within_a_sphere_μB": 1.27}, "ground_state": {"method": "r²SCAN", "program": "dft", "energy_above_hull_meV_per_atom": 36, "magnetic_order": "antiferromagnetic"}, "notes_on_the_results": {"notes": ["It isn't an altermagnet, since a translation takes one spin's atoms to the other's, which makes the two spins' bands the same at every k-point. None of the orders that were searched is one."]}}